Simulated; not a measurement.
{"formula": "Mg2Si", "space_group": "Fm-3m", "property": "point defect", "of": {"defect": "Si vacancy"}, "method": {"name": "DD-RSH-CAM supercell at one k-point, with the atoms relaxed from where r²SCAN left them after a search in PBEsol, and corrected for its size, with r²SCAN's changes of energy in a larger supercell of 108 atoms", "program": "VASP 6.6.1, with our DFT code for the band gap and the permittivities, and pydefect 0.10.1 for the correction", "known_error": "Seven anion vacancies' levels were 0.2 eV from measured ones on average; those tests had no larger supercell and no relaxation in the hybrid."}, "notes": ["Charges from +4 to +2 were calculated, in a supercell of 48 atoms whose images lie 11.0 Å apart. There, at one mean-value k-point, away from Γ, VASP relaxed five defect structures with PBEsol, and then, with r²SCAN, the best at each charge that the defect held. A relaxation stops, often at its first step in the second functional, once it is predicted to gain under 4 meV more in the first or 8 meV in the second, and that gain is counted. One that runs out of steps may have up to 50 meV left. The size correction (after Kumagai and Oba) uses a static permittivity of 19.7.", "VASP then relaxed the perfect cell and one of the defect's structures in DD-RSH-CAM, on the same lattice. The perfect cell's atoms hardly moved. The valence-band top is the perfect cell's highest level, moved by r²SCAN's step from its k-point to the true top, and the gap of 0.5 eV is DD-RSH-CAM's by our DFT code. DD-RSH-CAM's share of exact exchange falls from 100% at short range to 8% at long range, which is the inverse of the crystal's electronic permittivity, and is half way between at 0.4 Å.", "A shallow level's depth isn't the hybrid's own, since the model takes its mass and permittivity from the study in r²SCAN."], "caution": "Some of these results are doubtful; see the notes after them.", "values": {"host_band_gap_eV": 0.54, "stable_charges": [2, 1, 0], "further_charges_may_be_stable": true, "transition_levels": [{"charges": "+2/+1", "above_valence_band_eV": 0.5, "below_conduction_band_eV": 0.04, "kind": "shallow donor"}, {"charges": "+1/0", "above_valence_band_eV": 0.54, "below_conduction_band_eV": 0.0, "kind": "shallow donor"}]}, "structure": {"cell": {"a": 6.338}, "sites": [["Mg", "8c", 0.25, 0.25, 0.25], ["Si", "4a", 0, 0, 0]], "relaxed_in": "r²SCAN", "starting_structure": "a measured one from the Crystallography Open Database"}, "ground_state": {"method": "r²SCAN", "program": "our DFT code", "energy_above_hull_meV_per_atom": 0, "magnetic_order": "none"}, "notes_on_the_results": {"notes": ["With r²SCAN, VASP also relaxed the states that are stable or nearly so in a larger supercell, of 108 atoms whose images lie 14.2 Å apart, and corrected them likewise. That changed their energies by −0.14 eV at +2. DD-RSH-CAM wasn't run in that cell, and its energies at those charges are given the same changes.", "As the Fermi level rises through the gap, the defect's charge goes from +2 to +1, then 0. (+2/+1) is shallow: no supercell had that charge, and a hydrogen-like model with a calculated band mass of 0.28 free-electron masses binds it by roughly 0.039 eV. (+1/0) is shallow: no supercell had that charge, and a hydrogen-like model with a calculated band mass of 0.28 free-electron masses binds it by under 0.01 eV. No negative state was found to be stable in the gap.", "Counting from the valence-band top, the study from r²SCAN's energies, in HSE06's gap of 0.6 eV, has (+2/+1) shallow, about 0.039 eV from the conduction-band bottom by a hydrogen-like model; (+1/0) shallow, under 0.01 eV from the conduction-band bottom by a hydrogen-like model.", "At a charge of +2, its 8 nearest Mg (at first 2.74 Å away) move about 0.05 Å outwards.", "The defect's own relaxation in DD-RSH-CAM gained 0.00 eV at +2.", "No run was made at a charge of +1 and 0, so a deeper state there isn't ruled out. No run was made at a negative charge, since the search stops where PBEsol shows no level of the defect's own for more electrons, so such a state isn't ruled out.", "The remaining notes are on the crystal's structure and ground state.", "In r²SCAN, a gap as narrow as this crystal's is often half the real one, or less."]}, "run_times": {"this_property": ["Our DFT code, r²SCAN DFPT permittivity and Born charges with their ground state (3 atoms, 6×6×6 k-mesh, 9×9×9 k-mesh for the density and further k-points of its own for the field's response): 15 s on 4 vCPUs (AMD EPYC).", "Our DFT code, RPA@r²SCAN dielectric matrix at one q-point with its ground state (3 atoms, 2×2×2 k-mesh, 571 empty bands, 150 eV screening cutoff): 3 s on 4 vCPUs (AMD EPYC).", "Our DFT code, DD-RSH-CAM single point (3 atoms, 6×6×6 k-mesh): 5 s on 16 vCPUs (AMD EPYC).", "Our DFT code, DD-RSH-CAM's screened stand-in single point with band energies (3 atoms, 6×6×6 k-mesh, bands at 1 k-point): 6 s on 16 vCPUs (AMD EPYC).", "Our DFT code, r²SCAN single point (3 atoms, 5×5×5 k-mesh): 4 s on 4 vCPUs (AMD EPYC).", "Our DFT code, HSE06 single point with band energies (3 atoms, 6×6×6 k-mesh, bands at 1 k-point): 7 s on 16 vCPUs (AMD EPYC).", "Our DFT code, r²SCAN single point with band energies (3 atoms, 7×7×7 k-mesh, bands at 4 k-points): 4 s on 4 vCPUs (AMD EPYC).", "Our DFT code, r²SCAN DFPT Γ-point phonons, permittivity and Born charges with their ground state (3 atoms, 6×6×6 k-mesh, 9×9×9 k-mesh for the density and further k-points of its own for the field's response): 16 s on 4 vCPUs (AMD EPYC).", "pydefect, finite-size charge corrections, 8 runs: 2 to 3 s each on 4 vCPUs (AMD EPYC), summing to 22 s.", "Its runs, timed or not, include those on the perfect crystal, and the semilocal search for the defect's structures."]}}